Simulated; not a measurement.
{"material": "amorphous Zn₅₄Ga₂₉Al₁₇ oxide", "family": "amorphous oxide semiconductors", "design": {"base": "Zn", "second": "Al", "second_percent": 17, "third": "Ga", "third_percent": 29, "fourth": null, "fourth_percent": 0}, "nominal_atomic_percent": {"Al": 7.62, "Ga": 13.0, "O": 55.16, "Zn": 24.22}, "method": "One cell of this glass, which learned potentials quenched from the melt and DFT then relaxed. One cell's values scatter about the glass's. Springs kept the hot anions from pairing. So fast a quench leaves more disorder than a real glass has, and the composition may really crystallise or unmix. VASP then calculated the cells in r²SCAN+rVV10 at one k-point, without spin. A cell counts as relaxed if no force is over 0.15 eV/Å. A learned potential proposes how the ions follow a strain or a field, and directions in which it slides are pinned. That can leave one cell's modulus a fifth too high. The moduli are Voigt's averages, an upper bound. Neighbours are counted within 1.32 times the cation's usual distance to its three nearest anions, and their means are over the cations. The mean bond length averages each kind of bond's median. The formation energy is from the elements' crystals and molecules, whose runs had their own cutoff and k-meshes, with no correction. The electrons' responses are plain r²SCAN's. ε∞ is from our DFT code, by perturbation theory on a 3×3×3 mesh, with the cells as VASP had relaxed them. The ions' part of κ is VASP's, with Born charges from a finite field at one k-point. The spectrum is VASP's, of independent electrons on a 3×3×3 mesh, with the empty bands raised by HSE06's shift. Tauc's line is fitted where α is 30,000 to 200,000 per cm, and no gap is given where it ends well below the cells' lowest transitions. The index is at 633 nm, from our DFT code's ε∞, with that spectrum's dispersion.", "check_against_measurements": {"summary": "Against measurements on dense films and bulk glasses of oxides and oxynitrides, this method's mean error, and its root-mean-square error in a change, were: density 1% low and 5% (45 cases); Young's modulus 18% low and 21% (29 cases); index 1% high and 3% (34 cases); dielectric constant κ 3% low and 37% (76 cases); Tauc gap 13% low and 23% (31 cases, and 1 with no value). Over amorphous materials of all sorts, they were 1% high and 2% for 50 bond lengths, and 1% high and 13% for 53 coordination numbers. No formation energy or thermal conductivity was compared. Those cases had ε∞ from VASP's finite field at one k-point, so the index and κ with our DFT code's ε∞ haven't been compared with measurements.", "properties": {"density": {"bar": "met", "least_change_taken_as_resolved": "12%"}, "Young's modulus": {"bar": "missed, with an error in a change of 21% (23% among films), against a bar of 11% and 64% for predicting no change", "least_change_taken_as_resolved": "26%"}, "refractive index": {"bar": "missed, with an error in a change of 4.1% among films, against a bar of 3.5% and 19% for predicting no change", "least_change_taken_as_resolved": "7%"}, "dielectric constant κ": {"bar": "missed, with an error in a change of 37% (45% among films), against a bar of 15% and 90% for predicting no change", "least_change_taken_as_resolved": "57%"}, "mean bond length": {"bar": "missed, with an error in a change of 2.7% among films, against a bar of 2% and 22% for predicting no change", "least_change_taken_as_resolved": "4%"}, "mean coordination number": {"bar": "missed, with an error in a change of 13% (15% among films), against a bar of 10% and 69% for predicting no change", "least_change_taken_as_resolved": "17%"}}}, "atoms_in_the_cell": {"Al": 7, "Ga": 13, "O": 54, "Zn": 24}, "density_g_per_cm3": 5.097, "youngs_modulus_gpa": 95.688, "mean_coordination": 4.318, "mean_bond_length_angstrom": 1.925, "formation_energy_ev_per_atom": -1.992, "static_dielectric_constant": 12.932, "refractive_index": 1.951, "bulk_modulus_gpa": 76.615, "shear_modulus_gpa": 37.036, "electronic_dielectric_constant": 3.678, "hse06_gap_between_levels_at_gamma_ev": 2.865, "failures": [], "structure_from_the_learned_potential": {"cubic_cell_side_angstrom": 10.493, "positions_angstrom": {"Al": [[4.092, 0.678, 7.424], [8.49, 8.55, 4.401], [0.689, 7.087, 9.685], [4.789, 1.935, 1.993], [8.708, 5.503, 0.49], [4.587, 3.603, 7.738], [9.799, 1.605, 8.791]], "Ga": [[5.432, 7.961, 3.777], [1.33, 6.63, 3.943], [1.305, 1.259, 6.142], [4.144, 4.865, 3.444], [0.807, 9.813, 3.958], [1.902, 2.899, 3.725], [7.323, 0.534, 2.332], [4.797, 6.098, 6.156], [2.95, 5.936, 8.391], [2.044, 2.157, 9.453], [4.171, 4.307, 0.291], [2.053, 10.26, 1.156], [9.98, 6.943, 6.694]], "O": [[2.382, 6.714, 9.911], [8.331, 2.93, 4.811], [7.251, 7.398, 3.868], [7.646, 0.576, 6.653], [2.583, 10.285, 6.957], [6.244, 6.609, 7.152], [5.501, 8.111, 1.981], [7.926, 1.522, 9.463], [0.521, 3.178, 2.499], [5.184, 10.048, 8.205], [8.532, 4.944, 2.156], [10.008, 8.392, 3.569], [7.746, 10.153, 4.084], [1.544, 4.856, 7.906], [0.885, 3.03, 5.398], [1.959, 8.376, 4.413], [4.811, 9.326, 4.86], [2.211, 0.342, 9.929], [4.85, 1.398, 5.935], [8.813, 8.247, 6.101], [0.393, 8.557, 0.106], [7.458, 8.913, 9.045], [6.275, 3.588, 7.249], [7.692, 4.626, 9.884], [8.611, 7.207, 0.667], [5.896, 1.455, 3.365], [2.157, 1.04, 4.434], [4.113, 5.516, 1.675], [8.304, 9.748, 1.413], [1.033, 1.726, 7.907], [9.277, 2.892, 7.677], [5.427, 3.099, 0.819], [3.524, 0.688, 2.056], [0.627, 0.098, 2.248], [4.403, 6.617, 4.427], [10.377, 5.498, 10.239], [0.128, 2.348, 10.18], [2.96, 8.744, 1.448], [0.304, 6.005, 5.338], [10.447, 0.142, 5.428], [3.576, 7.184, 7.146], [3.76, 2.17, 8.347], [8.334, 2.042, 1.835], [1.083, 6.379, 2.119], [9.878, 10.328, 8.651], [3.891, 4.504, 6.403], [3.689, 3.033, 3.08], [5.865, 4.517, 4.156], [2.489, 3.531, 0.162], [9.08, 5.435, 7.27], [2.357, 4.973, 4.083], [5.909, 0.52, 0.942], [0.487, 7.714, 8.04], [4.408, 4.866, 9.02]], "Zn": [[8.819, 1.083, 5.142], [6.237, 10.476, 5.519], [9.083, 9.283, 10.184], [1.255, 9.768, 8.506], [10.266, 4.374, 8.591], [1.084, 4.531, 1.152], [7.246, 5.516, 3.398], [4.003, 0.613, 4.138], [10.192, 7.852, 1.765], [4.615, 9.642, 1.265], [7.242, 8.138, 1.449], [6.552, 0.099, 9.616], [7.273, 5.184, 8.039], [3.084, 8.64, 5.946], [1.879, 4.644, 6.026], [9.585, 3.909, 5.991], [7.418, 2.187, 7.698], [5.934, 8.273, 7.992], [6.152, 2.802, 4.959], [9.104, 3.37, 3.09], [7.315, 2.885, 0.261], [10.217, 1.588, 1.404], [2.893, 6.926, 1.29], [8.544, 9.539, 7.482]]}}, "structure_relaxed_by_dft": {"cubic_cell_side_angstrom": 10.475, "positions_angstrom": {"Al": [[4.094, 0.676, 7.42], [8.47, 8.53, 4.393], [0.703, 7.089, 9.697], [4.775, 1.927, 1.975], [8.714, 5.501, 0.478], [4.581, 3.604, 7.722], [9.795, 1.602, 8.768]], "Ga": [[5.409, 7.946, 3.717], [1.296, 6.612, 3.938], [1.308, 1.25, 6.137], [4.13, 4.853, 3.446], [0.813, 9.793, 3.965], [1.894, 2.874, 3.709], [7.311, 0.528, 2.332], [4.816, 6.075, 6.106], [2.962, 5.953, 8.378], [2.059, 2.135, 9.452], [4.183, 4.303, 0.284], [1.987, 10.18, 1.132], [9.961, 6.941, 6.7]], "O": [[2.405, 6.745, 9.91], [8.309, 2.957, 4.812], [7.224, 7.397, 3.853], [7.614, 0.584, 6.634], [2.59, 10.275, 6.939], [6.261, 6.609, 7.107], [5.477, 8.07, 1.903], [7.927, 1.508, 9.447], [0.508, 3.157, 2.489], [5.167, 10.02, 8.209], [8.521, 4.957, 2.145], [9.996, 8.342, 3.583], [7.753, 10.143, 4.074], [1.56, 4.857, 7.894], [0.888, 3.014, 5.388], [1.927, 8.336, 4.461], [4.809, 9.318, 4.812], [2.215, 0.298, 9.893], [4.837, 1.395, 5.931], [8.782, 8.236, 6.096], [0.443, 8.582, 0.129], [7.433, 8.874, 9.056], [6.263, 3.585, 7.227], [7.68, 4.622, 9.875], [8.636, 7.211, 0.616], [5.87, 1.449, 3.364], [2.146, 1.007, 4.41], [4.133, 5.508, 1.676], [8.301, 9.716, 1.41], [1.042, 1.741, 7.9], [9.268, 2.877, 7.647], [5.433, 3.086, 0.815], [3.469, 0.728, 1.989], [0.585, 0.089, 2.257], [4.356, 6.621, 4.392], [10.381, 5.495, 10.22], [0.134, 2.341, 10.164], [2.914, 8.719, 1.638], [0.255, 5.954, 5.329], [10.421, 0.135, 5.44], [3.615, 7.187, 7.133], [3.775, 2.167, 8.352], [8.316, 2.043, 1.842], [1.063, 6.352, 2.105], [9.865, 10.309, 8.618], [3.885, 4.487, 6.377], [3.694, 3.019, 3.08], [5.85, 4.535, 4.195], [2.496, 3.529, 0.167], [9.076, 5.438, 7.314], [2.333, 4.954, 4.072], [5.894, 0.507, 0.952], [0.514, 7.711, 8.044], [4.425, 4.873, 8.996]], "Zn": [[8.812, 1.11, 5.144], [6.232, 10.467, 5.469], [9.095, 9.304, 10.163], [1.265, 9.716, 8.464], [10.27, 4.348, 8.585], [1.089, 4.516, 1.16], [7.23, 5.514, 3.392], [3.999, 0.624, 4.115], [10.159, 7.855, 1.77], [4.558, 9.638, 1.307], [7.21, 8.123, 1.331], [6.53, 0.093, 9.611], [7.259, 5.19, 8.033], [3.108, 8.631, 5.93], [1.874, 4.629, 6.014], [9.581, 3.948, 5.981], [7.403, 2.189, 7.69], [5.899, 8.246, 7.983], [6.137, 2.808, 4.981], [9.088, 3.377, 3.089], [7.318, 2.88, 0.26], [10.186, 1.578, 1.401], [2.907, 6.916, 1.315], [8.494, 9.529, 7.474]]}}, "run_times": ["r²SCAN response to a field in our DFT code, 4 runs (96 to 98 atoms): 24 to 30 s each on one H100."]}